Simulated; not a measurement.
{"formula": "Ir4Pt", "space_group": "I4/m", "property": "relaxed structure and formation energy", "method": {"name": "r²SCAN", "program": "dft", "known_error": "On alloys and other crystals with few anions or none in our tests, it missed measured formation enthalpies by 0.05 eV per atom and volumes by 1.5% on average. Its competing phases and elements may have used any of our builds. Put on one zero, their energies agreed within 0.13 meV per atom in nine of ten, but about one magnetic run in fifty ended in another state."}, "notes": ["A learned potential took the relaxation's first steps, and DFT finished it. No distortion of lower symmetry was looked for, except any that an order of spins or orbitals brings, so the crystal may be unstable against one.", "The values with spin–orbit coupling rest on a further run, with no atom moved. All the others leave it out.", "The hull is built from a list of measured and predicted phases of these elements, in the same method. Most of those were relaxed by a learned potential and then loosely by DFT, which in a few left the potential's cell as it was.", "In our tests the cohesive energies of 22 transition metals missed by 0.4 eV per atom on average, and a compound carries its elements' errors in proportion.", "The states at the Fermi level are averaged over about 0.1 eV.", "The formation energy is relative to fcc Ir and fcc Pt.", "Our list of phases has no other structure of this formula, so none was compared."], "structure": {"cell": {"a": 6.109, "c": 3.86}, "sites": [["Ir", "8h", 0.1974, 0.4024, 0], ["Pt", "2a", 0, 0, 0]], "relaxed_in": "r²SCAN", "before_relaxation": {"source": "a calculated one from the Alexandria database", "space_group": "I4/m", "cell": {"a": 6.153, "c": 3.895}, "sites": [["Ir", "8h", 0.1972, 0.4023, 0], ["Pt", "2a", 0, 0, 0]]}}, "values": {"formation_energy_eV_per_atom": 0.051, "energy_above_hull_meV_per_atom": 51, "cohesive_energy_eV_per_atom": 6.78, "band_gap_eV": 0.0, "states_at_fermi_level_per_eV_per_atom": 0.99, "unenhanced_sommerfeld_coefficient_mJ_per_K2_per_mol_of_atoms": 2.34, "density_g_per_cm3": 22.22, "volume_Å3_per_atom": 14.41, "magnetic_order": "none", "formation_energy_with_spin_orbit_eV_per_atom": 0.048, "band_gap_with_spin_orbit_eV": 0.0, "states_at_fermi_level_with_spin_orbit_per_eV_per_atom": 0.98, "dimensions_of_bonding": 3, "is_polar": false, "nearest_neighbours_Å": {"Ir–Ir": 2.69, "Ir–Pt": 2.74}, "neighbours": {"Ir": "9 Ir at 2.69 to 2.76 Å and 3 Pt at 2.74 Å [cuboctahedron]", "Pt": "12 Ir at 2.74 Å [cuboctahedron]"}, "shortest_distances_of_other_pairs_Å": {"Pt–Pt": 3.86}, "lowest_mixture_of_other_formulas": [{"formula": "Ir", "share_of_atoms": 0.8}, {"formula": "Pt", "share_of_atoms": 0.2}], "energy_above_that_mixture_meV_per_atom": 51}, "notes_on_the_results": {"notes": ["No lower state came from starting with parallel or opposed spins."]}, "run_times": {"relaxation_and_ground_state": ["The learned potential PET-MAD, first guess at the structure, which DFT may not use (5 atoms): 11 s on 4 vCPUs (Intel Xeon).", "r²SCAN single point, 15 runs: from 8 s (5 atoms, 500 k-points, light settings) to 24 s (5 atoms, 500 k-points, spin-polarised, light settings) on 4 vCPUs (AMD EPYC), summing to 3.6 min.", "r²SCAN single point (10 atoms, 250 k-points, spin-polarised, light settings): 11 s on 16 vCPUs (AMD EPYC).", "r²SCAN relaxation (5 atoms, 500 k-points, 6 steps): 15 s on 4 vCPUs (AMD EPYC).", "r²SCAN relaxation (5 atoms, 1,215 k-points, 4 steps): 9 s on 16 vCPUs (AMD EPYC).", "r²SCAN single point with band energies (5 atoms, 640 k-points, bands at 411 k-points): 21 s on 4 vCPUs (AMD EPYC).", "r²SCAN single point with density of states (5 atoms, 360 k-points, 2,880-point k-mesh for the density of states): 20 s on 4 vCPUs (AMD EPYC).", "r²SCAN+SOC single point with density of states (5 atoms, 360 k-points, 2,880-point k-mesh for the density of states): 19 s on 16 vCPUs (AMD EPYC).", "Together these used 29 vCPU-minutes."]}}